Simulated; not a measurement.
{"formula": "KRuAsO6", "space_group": "P312", "property": "electric field gradients and quadrupole couplings", "method": {"name": "r²SCAN", "program": "dft", "known_error": "In our tests on 74 crystals, 83 quadrupole couplings of various elements lay typically 10% from the measured ones, and within 25% four times in five, though small ones can be far off."}, "notes": ["The gradients are for atoms at rest. Vzz is the tensor's principal value of largest size. A coupling is the size of eQVzz/h, for the isotope's tabulated quadrupole moment Q (Stone, IAEA, INDC(NDS)-0833, 2021)."], "caution": "The crystal's structure or ground state is in some doubt; see the notes after the results.", "structure": {"cell": {"a": 5.06, "c": 5.861}, "sites": [["K", "1a", 0, 0, 0], ["Ru", "1d", "1/3", "2/3", 0.5], ["As", "1f", "2/3", "1/3", 0.5], ["O", "6l", 0.4208, 0.0077, 0.6864]], "relaxed_in": "r²SCAN", "starting_structure": "a calculated one from the Alexandria database"}, "values": {"sites": {"K": {"Vzz_1e21_V_per_m2": -0.35, "asymmetry": 0.0, "isotope": "39K", "quadrupole_coupling_size_MHz": 0.514, "highest_NQR_line_MHz": 0.257}, "Ru": {"Vzz_1e21_V_per_m2": -39.0, "asymmetry": 0.0, "isotope": "101Ru", "quadrupole_coupling_size_MHz": 433, "highest_NQR_line_MHz": 130}, "As": {"Vzz_1e21_V_per_m2": 1.39, "asymmetry": 0.0, "Vzz_axis": "along c", "isotope": "75As", "quadrupole_coupling_size_MHz": 10.5, "highest_NQR_line_MHz": 5.23}, "O": {"Vzz_1e21_V_per_m2": 7.93, "asymmetry": 0.73, "isotope": "17O", "quadrupole_coupling_size_MHz": 4.91, "highest_NQR_line_MHz": 1.36}}}, "ground_state": {"method": "r²SCAN", "program": "dft", "energy_above_hull_meV_per_atom": 68, "magnetic_order": "none"}, "notes_on_the_results": {"notes": ["By Löwdin's projections, As's p orbital along the axis of Vzz holds 0.64 electrons, and the two across it 0.67 each on average. These counts move charge from anions to cations, so they compare only between sites with like neighbours, and to about 0.03 electron. In our tests an imbalance of under 0.2 electron followed the gradient poorly.", "The remaining notes are on the crystal's structure and ground state.", "Started from a learned potential's guess instead, DFT relaxes the crystal into another form, with space group C2 and 14.46 Å³ per atom, which is 15 meV per atom lower, and which the energy above the hull doesn't count.", "In r²SCAN, a gap as narrow as this crystal's is often half the real one, or less."]}, "run_times": {"this_property": ["r²SCAN single point with electric field gradients (9 atoms, 448 k-points): 13 s on 4 vCPUs (Intel Xeon).", "r²SCAN single point (9 atoms, 448 k-points): 17 s on 4 vCPUs (Intel Xeon).", "Together these used 2.0 vCPU-minutes."]}}